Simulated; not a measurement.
{"step": "SiBrCH3* → CH3* + SiBr*", "face": "TiSi(210)", "about": "Part of a network of reactions for the thermal atomic layer deposition of TiSi on itself. The slab was cut from the crystal at rev-vdW-DF2's lattice (a = 6.520, b = 3.632, c = 4.994 Å), and is 8.2 Å thick, with its lowest 56% of atoms held and Si outermost. In rev-vdW-DF2 it had the lowest surface energy of 38 endings of 9 low-index faces that aren't polar, each in its smallest cell, at chemical potentials midway between those of the film's equilibria with its two neighbouring solids. In rev-vdW-DF2's tests of this slab with Cl, CO and an adatom, a finer k-mesh than the energies' moved an energy of adsorption by up to 0.005 eV (0.3%), a wider cell (where the site was the same) by 0.006 eV (0.4%), and more held layers by 0.03 eV (1.6%), where the percentages are of those energies' mean size.", "method": "Plane-wave PAW DFT in our DFT code. rev-vdW-DF2 made the structures and vibrations, from starts that learned potentials proposed, and r²SCAN+rVV10, optB88-vdW and RPBE are single points on those structures. optB88-vdW is close kin to rev-vdW-DF2, so their agreement shows little, and RPBE has no dispersion, so it binds large fragments too weakly. A star marks what is adsorbed. Each fragment is alone in its cell on a clean face, where a film that grows is crowded and rough. Energies are electronic, with no zero-point energy unless they say so. The slab is Ti32Si32, with its lowest 36 atoms held, in a cell of 0.97 nm² by 25 Å, with a dipole correction. Its k-mesh is 2×2 shifted for structures and 3×3 shifted for energies, which are extrapolated from a Gaussian smearing of 0.2 eV. Each energy had a search for lower electronic states. rev-vdW-DF2's also tested for a magnet, and the other methods have spin only where it found one. Wavenumbers are with the slab held still, so by the reduced mass the stretch of a bond to one of its atoms is too low, by up to about half where that atom is much the lighter. Reactants and products are each at their lowest found, and apart, from runs that aren't among those timed here. Atoms count as bonded within 1.22 times the sum of their covalent radii plus 0.1 Å, and hollows of different stacking aren't told apart.", "search": "The learned potential PET-MAD began 18 scans and 40 guesses with the bonds half made, and refined the lowest, which it also tried at 24 other places. Another learned potential climbed from 32 copies of the lowest tops. DFT tried 4 of the lowest paths, and a lower one may exist. Moves between sites and conformers are taken to be faster than the step. One calculator jumped between all these structures, which is the likely cause of any warning on its trajectory's energy.", "known_errors": ["Against 15 barriers of small molecules on Ru, Rh, Ir and NiAl, derived from measurements (three are those of functionals that match molecular beams, one of them RPBE), the mean absolute error was 0.41 eV (46% of the mean size) in rev-vdW-DF2, 0.50 (55%) in r²SCAN+rVV10, 0.35 (39%) in optB88-vdW and 0.16 (18%) in RPBE. On average rev-vdW-DF2 put the 7 from the gas 0.56 eV (77%) too low, the 5 splittings on the surface 0.29 eV (31%) too low and the 3 recombinations 0.28 eV (22%) too high. In rev-vdW-DF2, 29 differences between them of over 0.2 eV (0.87 on average) were 58% off, and 86% had the right sign. So rev-vdW-DF2 missed our pass mark (0.2 eV and 25%, with differences under 50% off and 85% right in sign). RPBE met it. Trends between faces are barely tested. No measured case had a halogen, a precursor or a large ligand, or was on Mo or a silicide.", "A random 162 steps were searched again on PET-MAD alone, about three times as hard and from another seed. In rev-vdW-DF2 its top was over 0.1 eV lower (about 14% of a typical barrier) in 24, and that much higher in 11. Only 10 of the lower ones were converged saddles that lead to the products, and those were at most 0.5 eV lower.", "As a test of the program alone, VASP made r²SCAN+rVV10 single points on the same structures for 1099 steps of smaller fragments without spin. Its barriers differed from our DFT code's by a mean 0.004 eV (0.6% of their mean size), and by at most 0.03."], "outcome": "The top is a saddle that was converged on DFT's forces, with a negative curvature along its mode. DFT relaxations from its two sides gave the structures before and after it. Those could stop at 0.05 eV/Å, so either may be a shelf and no true minimum.", "top_above_the_reactants_eV": {"rev-vdW-DF2": 1.22, "r²SCAN+rVV10": 1.42, "optB88-vdW": 1.2, "RPBE": 1.44, "range": "0.24 eV, 18% of their mean size (0.22 eV without RPBE)"}, "reaction_energy_eV": {"rev-vdW-DF2": 0.64, "r²SCAN+rVV10": 0.79, "optB88-vdW": 0.7, "RPBE": 0.93, "range": "0.29 eV, 38% of their mean size (0.15 eV without RPBE)", "signs": "agree"}, "rates": {"about": "By transition-state theory, at kT/h over the highest in free energy of the top and the two sides, with no tunnelling, diffusion or count of equivalent paths. Where two fragments meet, a constant is per site, and is to be multiplied by both coverages. The adsorbate's atoms vibrate harmonically on a rigid slab, with imaginary modes and those under 50 cm⁻¹ raised to that, which understates the entropy of what is loosely bound.", "°C": [200, 300, 400], "forward": {"rev-vdW-DF2_zero_point_change_to_the_top_eV": -0.09, "rev-vdW-DF2_prefactor_over_the_top_at_300_°C_per_s": "7.3e+12", "log10_rate_constant_per_s": {"rev-vdW-DF2": [0.8, 3.0, 4.5], "r²SCAN+rVV10": [-1.4, 1.1, 2.9], "optB88-vdW": [0.9, 3.1, 4.6], "RPBE": [-1.6, 1.0, 2.8], "range": [2.5, 2.1, 1.8], "range_without_RPBE": [2.3, 2.0, 1.7]}}, "backward": {"rev-vdW-DF2_zero_point_change_to_the_top_eV": -0.06, "rev-vdW-DF2_prefactor_over_the_top_at_300_°C_per_s": "3.1e+13", "log10_rate_constant_per_s": {"rev-vdW-DF2": [7.9, 9.0, 9.7], "r²SCAN+rVV10": [7.2, 8.4, 9.2], "optB88-vdW": [8.6, 9.5, 10.2], "RPBE": [8.7, 9.6, 10.2], "range": [1.5, 1.2, 1.0], "range_without_RPBE": [1.4, 1.1, 1.0]}}}, "in_rev-vdW-DF2": {"apart": {"SiBrCH3*": "Si to 1 Si and 2 Ti; Br to 1 Ti", "CH3*": "C to 1 Si and 2 Ti; H to 1 Ti", "SiBr*": "Si to 1 Si and 2 Ti; Br to 1 Ti"}, "along_the_path": {"before": {"eV_against_the_top_on_the_structures_mesh": -1.07, "parting_C1–Si5_Å": 1.92, "bonded": "Si to 2 Si and 2 Ti; Br to 1 Ti"}, "top": {"eV_against_the_top_on_the_structures_mesh": 0.0, "parting_C1–Si5_Å": 3.12, "bonded": "C to 1 Ti; Si to 1 Si and 2 Ti; Br to 1 Ti"}, "after": {"eV_against_the_top_on_the_structures_mesh": -0.17, "parting_C1–Si5_Å": 4.02, "bonded": "C to 1 Ti; Si to 1 Si and 2 Ti; Br to 1 Ti"}}, "at_the_top": {"bonds_to_the_slab_Å": {"C1–Ti(s)": [2.15], "Si5–Ti(s)": [2.46, 2.95], "Si5–Si(s)": [2.9], "Br6–Ti(s)": [2.65]}, "own_bonds_Å": {"C1–H2": 1.1, "C1–H3": 1.12, "C1–H4": 1.1, "Si5–Br6": 2.37}, "bader_charge_e": -0.77, "bader_charges_e": {"C1": -0.45, "H2": 0.0, "H3": -0.03, "H4": 0.0, "Si5": 0.28, "Br6": -0.58}, "work_function_eV": {"clean": 4.59, "with_it": 4.58}, "d_band_centre_of_the_bonded_atoms_when_clean_eV": 1.03, "largest_move_of_a_slab_atom_Å": 0.32, "wavenumbers_cm-1": "106i 51 80 110 116 133 176 193 303 336 439 520 1088 1314 1379 2752 2979 3034", "structure_Å": "C1 0.00 0.00 2.04; H2 0.82 0.47 2.61; H3 -0.82 0.76 1.94; H4 -0.42 -0.84 2.61; Si5 2.43 -1.85 1.45; Br6 1.75 -3.96 2.31; Ti(s) 0.02 0.17 -0.10; Si(s) 0.62 -2.36 -0.75; Ti(s) 2.93 -1.15 -0.85; Ti(s) 2.26 -4.23 -0.28"}}, "run_times": ["a search for a fragment's poses with the learned potential PET-MAD (70 atoms): 409 s on 16 vCPUs (AMD EPYC).", "a search for a step's saddles with the learned potential PET-MAD (70 atoms): 986 s on 16 vCPUs (AMD EPYC).", "rev-vdW-DF2 search for a saddle and its ends in our DFT code, with the learned potential PET-MAD choosing the steps, 2 runs (70 atoms): 813 to 1,380 s each on 16 vCPUs (Intel Xeon).", "rev-vdW-DF2 relaxation of a slab in our DFT code (64 atoms): 52 s on 16 vCPUs (Intel Xeon).", "rev-vdW-DF2 single point on a slab in our DFT code, with a search for lower electronic states, 3 runs (64 to 70 atoms): 60 to 326 s each on 16 vCPUs (AMD EPYC, Intel Xeon).", "r²SCAN+rVV10 single point on a slab in our DFT code, with a search for lower electronic states, 2 runs (64 to 70 atoms): 214 to 346 s each on 16 vCPUs (Intel Xeon).", "optB88-vdW single point on a slab in our DFT code, with a search for lower electronic states, 2 runs (64 to 70 atoms): 26 to 72 s each on 16 vCPUs (AMD EPYC, Intel Xeon).", "RPBE single point on a slab in our DFT code, with a search for lower electronic states, 2 runs (64 to 70 atoms): 32 to 35 s each on 16 vCPUs (Intel Xeon).", "searches for saddles and their ends with a learned potential, and not DFT (70 atoms): 25 s on one shared H100.", "rev-vdW-DF2 force constants of an adsorbate by finite differences in our DFT code (70 atoms): 676 s on 16 vCPUs (Intel Xeon)."]}